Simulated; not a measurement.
{"material": "amorphous SiO₂/largely crystalline HfO₂ with an oxide layer of 75% Pb and 25% Cs", "family": "dipole layers between amorphous silica and largely crystalline hafnia", "design": {"dopant": "Cs", "codopant": "Pb", "share": 75}, "added_cations_1e14_per_cm2": {"Cs": 1.81, "Pb": 5.44}, "method": "Learned potentials made this structure. NEP89 quenched the two films, and PET-MAD relaxed them, and then, with every mass set to 25 u, melted the middle of the stack at 5000 K, held it at 3200 K for 4.5 ps, cooled it to 1400 K in 9 ps and then to 100 K, and relaxed it. r²SCAN at 500 eV (PAW, Γ point, dipole correction) then relaxed it for up to 12 steps, towards 0.12 eV/Å. Atoms tagged 0 stayed where the potentials put them, and those tagged 2 moved as one body. The undoped stacks' and crystalline oxides' values were calculated beforehand in the DFT code, with the same PAW files. A threshold shift is the vacuum step of a blank, which is the same stack with a layer of HfO₂, less this stack's.", "check_against_measurements": "This method missed its check: for six elements, differences between mean shifts were 0.32 V off, where 0.25 was allowed and predicting no change gives 0.44. That supports a large change's direction, and not its size. The other quantities are unchecked. No measured shift was compared for Cs. No measured shift was compared for Pb.", "limits": "There is no silicon channel, gate metal or fixed charge, and the layer was put at the interface by hand. The potentials have no explicit long-range electrostatics. PET-MAD's energies favour large dipoles more than r²SCAN's do, so it probably exaggerates differences between layers. The slab's free faces can set its gap. The melt's height is fixed by an assumed volume for each oxide, which the added thickness mostly repeats.", "note": "This is one small glass. Its step scatters from glass to glass by 0.6 to 1.2 V, depending on the layer, so only the mean of many is a prediction. A state's shares are as the DFT code divides it among the atoms, and another division would give other shares.", "zero_of_the_shifts": "The blank only adds HfO₂ to HfO₂, which should shift nothing, yet its vacuum step lies 0.26 ± 0.05 V from that of the stack with no layer, for an unknown cause. So the zero of these shifts is unsure by about that much, and those from the blank were mostly more negative than the measured ones.", "threshold_shift_of_all_cells_V": {"mean": -1.32, "standard_error": 0.08, "cells": 127, "mean_from_the_stack_with_no_layer": -1.052}, "r2SCAN": {"vacuum_step_hafnia_less_silica_eV": 0.203, "slab_gap_eV": 3.242, "highest_filled_state_shares": {"O": 0.95, "Si": 0.0, "Hf": 0.05, "Pb": 0.0, "Cs": 0.0}, "lowest_empty_state_shares": {"O": 0.37, "Si": 0.03, "Hf": 0.03, "Pb": 0.57, "Cs": 0.01}, "threshold_shift_V": -0.75, "largest_force_left_eV_per_angstrom": 0.1, "dopants": {"Cs": {"effective_coordination_number": 8.37, "oxygen_bond_angstrom": 3.224, "share_of_its_oxygens_on_Si": 0.28, "share_of_its_oxygens_on_Hf": 0.72}, "Pb": {"effective_coordination_number": 3.12, "oxygen_bond_angstrom": 2.306, "share_of_its_oxygens_on_Si": 0.23, "share_of_its_oxygens_on_Hf": 0.69}}, "Si_O_Si_bridges": 46, "oxygens_on_one_Si": 4, "O_O_bonds": 0}, "structure_from_the_learned_potentials": {"cell_angstrom": [10.5, 10.5, 30.0], "elements": "O O Si Si O O O O O Si O O O Si Si Si O O Si O Si O O Si O Si O Si O O O O O O O Si Si O Si O Si Si Si O O O Si Si O Si O O O O Si O O Si O O O O O O Si O O O O O Si O Hf O O O O Hf Hf Hf O O O O O Hf O Hf O Hf O O O O Hf Hf O O Hf O O O Hf Hf Hf O O O O Hf O O Hf O O Hf Hf O O O O O O O O Hf O Hf O O O O Hf O O O Hf Hf O Hf O O Hf O Pb Pb O Pb Pb O O O O O O Cs Cs Pb Pb", "tags": "010111000101001111101011001110110110000000100001010000011011101101010011221212221111212121112222121211121222112221121122122111121112122122211212111111111111111", "positions_angstrom": [[4.548, 9.423, 6.324], [9.896, 3.447, 9.35], [1.286, 8.733, 8.933], [0.712, 2.594, 9.788], [3.895, 10.048, 14.769], [3.42, 0.606, 10.343], [8.358, 1.677, 8.494], [8.595, 7.397, 7.788], [8.01, 4.345, 7.6], [4.318, 6.542, 10.316], [7.079, 8.586, 5.835], [0.932, 1.502, 10.985], [4.397, 6.359, 8.711], [4.321, 5.8, 7.215], [5.684, 9.029, 11.42], [3.818, 0.252, 13.344], [8.986, 8.365, 10.26], [9.25, 3.381, 11.8], [9.237, 4.948, 11.479], [0.946, 1.65, 8.476], [9.37, 7.16, 9.24], [2.76, 8.645, 8.246], [5.923, 1.492, 9.711], [4.149, 3.279, 12.448], [8.089, 6.135, 5.608], [7.242, 4.876, 6.255], [6.724, 9.779, 10.39], [4.343, 1.813, 9.79], [5.556, 3.986, 12.901], [6.336, 0.711, 5.352], [4.539, 8.106, 10.754], [2.832, 6.113, 10.872], [6.229, 2.314, 7.392], [5.004, 10.074, 12.439], [2.781, 4.193, 12.602], [0.662, 1.818, 6.866], [0.393, 9.435, 6.259], [3.767, 2.085, 8.326], [6.037, 2.273, 5.794], [2.039, 2.406, 6.29], [8.977, 3.139, 8.063], [6.831, 1.205, 8.392], [1.998, 0.279, 11.057], [0.237, 0.528, 5.96], [6.647, 10.227, 7.771], [4.456, 2.57, 5.653], [3.451, 2.866, 6.909], [8.038, 9.208, 11.238], [1.895, 8.942, 5.817], [1.872, 4.882, 11.381], [9.952, 2.892, 6.781], [6.951, 3.549, 5.283], [3.434, 4.455, 7.191], [9.718, 8.455, 5.665], [8.378, 7.651, 6.2], [4.258, 3.01, 10.857], [1.727, 3.808, 10.169], [3.227, 8.516, 6.672], [8.816, 10.277, 12.115], [0.37, 5.394, 11.854], [2.375, 10.443, 12.608], [3.613, 6.975, 6.344], [7.887, 5.45, 12.362], [5.528, 5.756, 11.054], [6.135, 9.835, 6.274], [9.016, 5.787, 10.053], [0.512, 7.299, 9.11], [6.971, 8.262, 12.14], [0.296, 9.447, 7.872], [5.799, 5.492, 6.649], [6.246, 5.482, 12.508], [1.386, 9.45, 10.374], [1.466, 0.153, 23.188], [5.301, 8.907, 22.708], [9.408, 7.434, 20.291], [0.097, 0.157, 24.66], [0.004, 0.798, 15.567], [9.303, 1.902, 24.288], [1.465, 7.153, 23.186], [9.303, 8.901, 24.29], [0.586, 8.495, 16.295], [1.408, 0.201, 21.071], [9.795, 5.701, 15.739], [4.09, 0.05, 20.953], [5.346, 7.156, 24.666], [0.689, 10.33, 17.151], [8.158, 0.152, 24.716], [7.464, 3.674, 19.179], [2.578, 1.903, 22.904], [2.766, 0.248, 19.378], [8.711, 5.06, 19.982], [6.308, 7.245, 20.993], [0.098, 7.156, 24.661], [8.157, 3.653, 24.715], [4.05, 8.901, 24.292], [6.714, 7.153, 23.193], [8.503, 7.197, 17.618], [0.05, 5.409, 22.703], [4.5, 9.6, 16.794], [7.826, 1.903, 22.904], [4.712, 7.738, 16.249], [7.031, 8.942, 19.177], [0.112, 5.558, 20.472], [1.465, 3.653, 23.187], [5.471, 9.079, 20.537], [8.157, 7.152, 24.717], [5.346, 0.155, 24.665], [7.826, 5.404, 22.903], [6.222, 0.091, 16.614], [5.22, 1.802, 20.59], [7.828, 8.902, 22.904], [5.346, 3.655, 24.667], [4.05, 5.402, 24.293], [0.747, 5.787, 18.607], [7.828, 1.763, 14.741], [4.051, 1.902, 24.293], [7.939, 0.303, 19.175], [0.912, 3.681, 20.92], [0.051, 8.907, 22.704], [5.3, 5.408, 22.709], [9.1, 10.387, 17.629], [0.097, 3.654, 24.659], [2.905, 3.654, 24.715], [4.308, 9.247, 18.837], [3.644, 2.08, 19.464], [0.116, 1.81, 20.471], [6.353, 3.497, 20.918], [6.715, 0.152, 23.193], [6.625, 0.216, 21.01], [9.412, 10.435, 20.478], [6.434, 1.78, 18.881], [2.906, 0.152, 24.715], [10.388, 6.846, 17.149], [0.05, 1.908, 22.702], [2.579, 8.903, 22.9], [2.776, 0.1, 17.235], [9.302, 5.403, 24.289], [6.714, 3.653, 23.193], [5.299, 1.908, 22.709], [0.252, 8.877, 20.597], [0.979, 1.312, 18.742], [2.904, 7.153, 24.714], [7.635, 6.908, 19.474], [2.578, 5.403, 22.902], [8.293, 10.091, 15.481], [6.087, 2.295, 16.191], [1.338, 7.128, 21.097], [7.442, 5.697, 16.211], [7.697, 1.83, 12.344], [8.894, 2.262, 19.604], [4.047, 1.885, 13.3], [6.561, 5.432, 18.546], [5.78, 6.418, 13.718], [7.889, 3.458, 17.098], [1.234, 9.157, 18.92], [0.281, 8.197, 13.318], [3.791, 5.412, 19.862], [9.709, 2.911, 15.522], [3.912, 7.29, 14.36]]}, "structure_after_r2SCAN": {"cell_angstrom": [10.5, 10.5, 30.0], "elements": "O O Si Si O O O O O Si O O O Si Si Si O O Si O Si O O Si O Si O Si O O O O O O O Si Si O Si O Si Si Si O O O Si Si O Si O O O O Si O O Si O O O O O O Si O O O O O Si O Hf O O O O Hf Hf Hf O O O O O Hf O Hf O Hf O O O O Hf Hf O O Hf O O O Hf Hf Hf O O O O Hf O O Hf O O Hf Hf O O O O O O O O Hf O Hf O O O O Hf O O O Hf Hf O Hf O O Hf O Pb Pb O Pb Pb O O O O O O Cs Cs Pb Pb", "tags": "010111000101001111101011001110110110000000100001010000011011101101010011221212221111212121112222121211121222112221121122122111121112122122211212111111111111111", "positions_angstrom": [[4.548, 9.423, 6.324], [9.9, 3.464, 9.334], [1.286, 8.733, 8.933], [0.717, 2.621, 9.781], [4.001, 10.047, 14.64], [3.41, 0.643, 10.309], [8.358, 1.677, 8.494], [8.595, 7.397, 7.788], [8.01, 4.345, 7.6], [4.334, 6.58, 10.314], [7.079, 8.586, 5.835], [0.938, 1.538, 10.979], [4.397, 6.359, 8.711], [4.321, 5.8, 7.215], [5.715, 9.087, 11.362], [3.862, 0.312, 13.259], [9.014, 8.39, 10.259], [9.289, 3.429, 11.778], [9.246, 4.995, 11.472], [0.946, 1.65, 8.476], [9.37, 7.181, 9.243], [2.76, 8.645, 8.246], [5.923, 1.506, 9.701], [4.162, 3.334, 12.43], [8.089, 6.135, 5.608], [7.242, 4.876, 6.255], [6.761, 9.782, 10.298], [4.351, 1.846, 9.792], [5.554, 4.056, 12.896], [6.336, 0.711, 5.352], [4.564, 8.148, 10.722], [2.843, 6.158, 10.848], [6.229, 2.314, 7.392], [5.037, 10.202, 12.298], [2.785, 4.231, 12.562], [0.662, 1.818, 6.866], [0.393, 9.435, 6.259], [3.767, 2.085, 8.326], [6.037, 2.273, 5.794], [2.039, 2.406, 6.29], [8.977, 3.139, 8.063], [6.831, 1.205, 8.392], [2.005, 0.315, 11.034], [0.237, 0.528, 5.96], [6.647, 10.227, 7.771], [4.456, 2.57, 5.653], [3.451, 2.866, 6.909], [8.062, 9.282, 11.2], [1.895, 8.942, 5.817], [1.884, 4.923, 11.35], [9.952, 2.892, 6.781], [6.951, 3.549, 5.283], [3.434, 4.455, 7.191], [9.718, 8.455, 5.665], [8.378, 7.651, 6.2], [4.281, 3.063, 10.835], [1.728, 3.846, 10.138], [3.227, 8.516, 6.672], [8.839, 10.386, 12.024], [0.383, 5.44, 11.816], [2.403, 10.482, 12.571], [3.613, 6.975, 6.344], [7.896, 5.483, 12.359], [5.552, 5.813, 11.052], [6.135, 9.835, 6.274], [9.0, 5.812, 10.043], [0.512, 7.299, 9.11], [6.997, 8.365, 12.132], [0.296, 9.447, 7.872], [5.799, 5.492, 6.649], [6.248, 5.547, 12.522], [1.387, 9.482, 10.353], [2.001, 1.03, 22.881], [5.836, 9.784, 22.402], [9.941, 8.301, 19.977], [0.633, 1.034, 24.354], [0.761, 1.933, 15.343], [9.838, 2.78, 23.982], [2.001, 8.03, 22.88], [9.838, 9.778, 23.984], [1.005, 9.414, 15.976], [1.961, 1.061, 20.761], [10.402, 6.573, 15.54], [4.644, 0.923, 20.629], [5.881, 8.033, 24.36], [1.194, 11.269, 16.829], [8.693, 1.03, 24.41], [8.019, 4.531, 18.847], [3.113, 2.78, 22.598], [3.291, 1.096, 19.083], [9.262, 5.924, 19.624], [6.861, 8.1, 20.687], [0.634, 8.033, 24.355], [8.693, 4.53, 24.408], [4.586, 9.778, 23.985], [7.25, 8.03, 22.886], [8.994, 8.123, 17.3], [0.586, 6.286, 22.397], [4.818, 10.041, 16.623], [8.361, 2.78, 22.598], [5.007, 8.086, 16.309], [7.544, 9.819, 18.883], [0.656, 6.425, 20.174], [2.001, 4.53, 22.881], [6.0, 9.921, 20.254], [8.692, 8.029, 24.411], [5.882, 1.032, 24.359], [8.362, 6.281, 22.597], [6.483, 0.532, 16.296], [5.753, 2.665, 20.277], [8.364, 9.779, 22.598], [5.882, 4.532, 24.36], [4.585, 6.279, 23.986], [1.323, 6.695, 18.337], [8.198, 2.126, 14.616], [4.586, 2.779, 23.987], [8.502, 1.164, 18.952], [1.45, 4.551, 20.608], [0.587, 9.784, 22.398], [5.835, 6.285, 22.403], [9.562, 11.287, 17.296], [0.633, 4.531, 24.353], [3.441, 4.531, 24.408], [4.709, 9.886, 18.658], [4.191, 2.918, 19.125], [0.662, 2.681, 20.178], [6.888, 4.354, 20.551], [7.25, 1.029, 22.887], [7.162, 1.095, 20.706], [9.966, 11.306, 20.218], [6.965, 2.577, 18.517], [3.441, 1.03, 24.409], [10.906, 7.772, 16.928], [0.586, 2.785, 22.396], [3.114, 9.78, 22.594], [3.319, 0.869, 16.959], [9.837, 6.28, 23.983], [7.25, 4.53, 22.886], [5.835, 2.785, 22.402], [0.798, 9.727, 20.3], [1.517, 2.17, 18.455], [3.44, 8.03, 24.408], [8.171, 7.774, 19.167], [3.113, 6.28, 22.596], [8.547, 10.474, 15.472], [6.491, 2.87, 16.107], [1.88, 8.002, 20.792], [7.965, 6.46, 15.933], [7.72, 1.919, 12.376], [9.425, 3.118, 19.322], [4.066, 1.94, 13.261], [7.12, 6.292, 18.208], [5.803, 6.496, 13.719], [8.313, 4.259, 16.761], [1.702, 10.013, 18.592], [0.364, 8.29, 13.174], [4.33, 6.307, 19.504], [10.004, 3.62, 14.936], [4.006, 7.418, 14.601]]}, "run_times": ["melt and quench of 2 cells with the learned potential PET-MAD, 64 runs (159 atoms): 3,173 to 6,071 s each on 4 vCPUs (AMD EPYC).", "r²SCAN relaxation, 127 runs (159 atoms): 117 to 1,198 s each on 16 vCPUs (AMD EPYC, Intel Xeon).", "HSE06 single point, 4 runs (159 atoms): 474 to 796 s each on 16 vCPUs (AMD EPYC, Intel Xeon)."]}